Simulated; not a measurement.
{"material": "amorphous Si₅₃Al₄₇ oxynitride with 29% N", "family": "silicate glasses and oxynitrides", "design": {"base": "Si", "second": "Al", "second_percent": 47, "third": null, "third_percent": 0, "fourth": null, "fourth_percent": 0, "nitrogen": 29}, "nominal_atomic_percent": {"Al": 18.49, "N": 17.59, "O": 43.06, "Si": 20.85}, "method": "One cell of this glass, which learned potentials quenched from the melt and DFT then relaxed. One cell's values scatter about the glass's. Springs kept the hot anions from pairing. So fast a quench leaves more disorder than a real glass has, and the composition may really crystallise or unmix. VASP then calculated the cells in r²SCAN+rVV10 at one k-point, without spin. A cell counts as relaxed if no force is over 0.15 eV/Å. A learned potential proposes how the ions follow a strain or a field, and directions in which it slides are pinned. That can leave one cell's modulus a fifth too high. The moduli are Voigt's averages, an upper bound. Neighbours are counted within 1.32 times the cation's usual distance to its three nearest anions, and their means are over the cations. The mean bond length averages each kind of bond's median. The formation energy is from the elements' crystals and molecules, whose runs had their own cutoff and k-meshes, with no correction. The electrons' responses are plain r²SCAN's. The spectrum is of independent electrons on a finer mesh, with the empty bands raised by HSE06's shift. Tauc's line is fitted where α is 30,000 to 200,000 per cm, and no gap is given where it ends well below the cells' lowest transitions. The index is at 633 nm, from ε∞ in a finite field, with that spectrum's dispersion.", "check_against_measurements": {"summary": "Against measurements on dense films and bulk glasses of oxides and oxynitrides, this method's mean error, and its root-mean-square error in a change, were: density 1% low and 5% (45 cases); Young's modulus 18% low and 21% (29 cases); index 1% high and 3% (34 cases); dielectric constant κ 3% low and 37% (76 cases); Tauc gap 13% low and 23% (31 cases, and 1 with no value). Over amorphous materials of all sorts, they were 1% high and 2% for 50 bond lengths, and 1% high and 13% for 53 coordination numbers. No formation energy or thermal conductivity was compared.", "properties": {"density": {"bar": "met", "least_change_taken_as_resolved": "12%"}, "Young's modulus": {"bar": "missed, with an error in a change of 21% (23% among films), against a bar of 11% and 64% for predicting no change", "least_change_taken_as_resolved": "26%"}, "refractive index": {"bar": "missed, with an error in a change of 4.1% among films, against a bar of 3.5% and 19% for predicting no change", "least_change_taken_as_resolved": "7%"}, "dielectric constant κ": {"bar": "missed, with an error in a change of 37% (45% among films), against a bar of 15% and 90% for predicting no change", "least_change_taken_as_resolved": "45%"}, "Tauc gap": {"bar": "missed, with an error in a change of 23%, against a bar of 9% and 39% for predicting no change", "least_change_taken_as_resolved": "26%"}, "mean bond length": {"bar": "missed, with an error in a change of 2.7% among films, against a bar of 2% and 22% for predicting no change", "least_change_taken_as_resolved": "4%"}, "mean coordination number": {"bar": "missed, with an error in a change of 13% (15% among films), against a bar of 10% and 69% for predicting no change", "least_change_taken_as_resolved": "17%"}}}, "atoms_in_the_cell": {"Al": 19, "N": 17, "O": 43, "Si": 20}, "density_g_per_cm3": 2.909, "youngs_modulus_gpa": 155.096, "mean_coordination": 4.154, "mean_bond_length_angstrom": 1.76, "formation_energy_ev_per_atom": -2.493, "static_dielectric_constant": 7.376, "refractive_index": 1.729, "tauc_gap_ev": 5.596, "bulk_modulus_gpa": 105.294, "shear_modulus_gpa": 61.816, "electronic_dielectric_constant": 2.936, "hse06_gap_between_levels_at_gamma_ev": 4.201, "failures": [], "structure_from_the_learned_potential": {"cubic_cell_side_angstrom": 10.463, "positions_angstrom": {"Al": [[2.822, 1.56, 7.833], [0.516, 8.344, 8.941], [7.072, 6.673, 9.589], [6.985, 5.661, 7.073], [9.452, 3.107, 3.029], [7.684, 0.94, 8.488], [7.835, 5.697, 1.804], [1.069, 8.329, 3.982], [4.819, 8.725, 4.074], [1.188, 1.1, 0.028], [5.232, 7.791, 6.988], [9.79, 5.439, 7.616], [0.986, 5.187, 4.786], [6.177, 2.766, 5.749], [4.933, 9.893, 1.659], [4.564, 5.511, 4.993], [0.217, 2.195, 7.737], [7.603, 8.31, 2.09], [9.999, 10.321, 7.052]], "N": [[4.116, 2.592, 8.67], [6.033, 5.411, 2.259], [0.891, 9.066, 7.362], [3.412, 0.111, 6.891], [6.105, 1.354, 7.216], [0.237, 1.218, 6.142], [8.632, 9.74, 1.88], [8.134, 5.415, 8.597], [5.692, 9.299, 5.76], [7.22, 2.699, 9.175], [2.696, 5.015, 8.909], [9.91, 1.411, 3.387], [1.911, 2.851, 0.159], [4.551, 3.732, 0.546], [8.621, 5.485, 5.854], [1.967, 7.876, 2.432], [10.454, 3.615, 4.619]], "O": [[6.048, 3.979, 7.123], [9.402, 1.087, 8.268], [5.711, 6.397, 5.97], [4.218, 7.008, 3.901], [10.176, 9.343, 4.099], [8.06, 4.509, 0.602], [8.106, 4.288, 3.198], [2.123, 1.568, 4.31], [9.964, 1.063, 0.424], [3.534, 7.951, 7.264], [8.087, 7.941, 5.41], [5.621, 4.061, 4.515], [4.049, 10.23, 3.332], [3.581, 6.034, 1.412], [8.311, 6.904, 3.123], [6.342, 2.627, 2.368], [1.412, 1.095, 8.739], [1.881, 3.031, 7.256], [0.341, 6.533, 8.692], [3.859, 2.331, 2.687], [9.668, 3.648, 7.215], [5.088, 0.925, 0.85], [2.386, 8.744, 5.08], [9.973, 3.639, 9.617], [1.032, 5.445, 0.486], [10.378, 3.795, 1.839], [8.209, 9.907, 6.97], [5.996, 8.828, 2.683], [5.529, 6.026, 10.067], [3.503, 4.777, 6.135], [4.024, 8.714, 0.837], [1.073, 5.385, 6.593], [4.819, 1.518, 5.066], [1.934, 7.743, 10.04], [7.804, 10.343, 4.338], [7.616, 10.367, 9.9], [0.079, 6.75, 4.474], [7.681, 7.193, 0.721], [7.87, 2.79, 5.343], [1.854, 10.136, 0.773], [2.375, 5.4, 3.754], [9.826, 9.022, 9.952], [6.563, 7.36, 8.029]], "Si": [[5.78, 2.751, 8.291], [8.876, 6.757, 4.681], [0.521, 1.812, 4.663], [6.482, 4.055, 3.103], [0.582, 3.864, 0.431], [9.171, 10.377, 3.347], [2.426, 8.669, 0.964], [2.465, 9.085, 6.697], [9.015, 10.218, 0.269], [9.082, 3.778, 5.688], [8.285, 3.963, 9.587], [3.617, 1.294, 3.863], [3.285, 3.532, 9.851], [4.981, 0.363, 6.373], [7.494, 9.427, 5.62], [2.388, 4.587, 7.247], [2.971, 6.567, 2.795], [4.977, 2.381, 1.489], [1.651, 6.131, 9.659], [4.991, 5.34, 0.935]]}}, "structure_relaxed_by_dft": {"cubic_cell_side_angstrom": 10.452, "positions_angstrom": {"Al": [[2.804, 1.561, 7.824], [0.514, 8.337, 8.928], [7.077, 6.673, 9.575], [6.98, 5.655, 7.067], [9.448, 3.109, 3.024], [7.672, 0.929, 8.476], [7.838, 5.688, 1.802], [1.079, 8.323, 3.982], [4.779, 8.708, 4.075], [1.182, 1.105, 0.034], [5.226, 7.78, 6.993], [9.788, 5.436, 7.616], [0.991, 5.181, 4.782], [6.166, 2.759, 5.744], [4.941, 9.875, 1.654], [4.563, 5.498, 4.987], [0.201, 2.208, 7.748], [7.586, 8.293, 2.094], [9.987, 10.319, 7.053]], "N": [[4.112, 2.582, 8.652], [6.037, 5.402, 2.251], [0.879, 9.044, 7.334], [3.399, 0.111, 6.885], [6.098, 1.349, 7.206], [0.226, 1.234, 6.149], [8.612, 9.732, 1.878], [8.131, 5.414, 8.585], [5.68, 9.287, 5.754], [7.223, 2.695, 9.158], [2.702, 5.016, 8.904], [9.888, 1.414, 3.392], [1.919, 2.851, 0.159], [4.568, 3.721, 0.532], [8.607, 5.479, 5.842], [1.973, 7.871, 2.424], [10.443, 3.613, 4.617]], "O": [[6.041, 3.979, 7.118], [9.388, 1.088, 8.273], [5.702, 6.387, 5.97], [4.211, 6.981, 3.891], [10.177, 9.337, 4.089], [8.076, 4.498, 0.605], [8.105, 4.288, 3.199], [2.116, 1.558, 4.311], [9.946, 1.066, 0.431], [3.528, 7.939, 7.274], [8.083, 7.934, 5.41], [5.614, 4.054, 4.514], [4.045, 10.225, 3.32], [3.579, 6.019, 1.391], [8.307, 6.897, 3.122], [6.344, 2.618, 2.369], [1.403, 1.091, 8.737], [1.864, 3.039, 7.271], [0.342, 6.528, 8.689], [3.855, 2.341, 2.682], [9.642, 3.645, 7.21], [5.081, 0.919, 0.846], [2.419, 8.732, 5.064], [9.983, 3.642, 9.591], [1.032, 5.45, 0.488], [10.381, 3.783, 1.836], [8.189, 9.908, 6.971], [5.975, 8.795, 2.687], [5.538, 6.014, 10.042], [3.482, 4.765, 6.111], [4.028, 8.709, 0.811], [1.059, 5.386, 6.593], [4.804, 1.518, 5.061], [1.93, 7.751, 10.029], [7.794, 10.33, 4.334], [7.59, 10.347, 9.89], [0.088, 6.751, 4.478], [7.675, 7.184, 0.721], [7.858, 2.781, 5.337], [1.856, 10.141, 0.79], [2.358, 5.381, 3.727], [9.81, 9.015, 9.937], [6.571, 7.367, 8.021]], "Si": [[5.776, 2.75, 8.288], [8.875, 6.752, 4.679], [0.512, 1.809, 4.665], [6.479, 4.05, 3.103], [0.595, 3.863, 0.431], [9.161, 10.367, 3.34], [2.43, 8.67, 0.964], [2.46, 9.071, 6.691], [8.994, 10.209, 0.272], [9.071, 3.771, 5.679], [8.284, 3.96, 9.574], [3.609, 1.297, 3.851], [3.29, 3.524, 9.838], [4.968, 0.361, 6.369], [7.478, 9.417, 5.616], [2.382, 4.593, 7.245], [2.965, 6.549, 2.776], [4.979, 2.377, 1.485], [1.661, 6.135, 9.654], [4.999, 5.332, 0.926]]}}, "run_times": ["melt and quench on the learned potential PET-MAD-S 1.6 (with VASP's single points, to correct its pressure), 6 runs (99 to 102 atoms): 6,686 to 7,629 s each on 4 vCPUs (AMD EPYC).", "r²SCAN+rVV10 relaxation in VASP, 6 runs (99 to 102 atoms): 196 to 326 s each on 16 vCPUs (AMD EPYC, Intel Xeon).", "r²SCAN response to a field in VASP, 4 runs (99 to 102 atoms): 587 to 1,181 s each on 16 vCPUs (AMD EPYC, Intel Xeon).", "r²SCAN+rVV10 force constants in VASP, 4 runs (99 to 102 atoms): 426 to 818 s each on 16 vCPUs (AMD EPYC, Intel Xeon).", "r²SCAN+rVV10 elastic constants in VASP, 6 runs (99 to 102 atoms): 581 to 1,021 s each on 16 vCPUs (AMD EPYC).", "HSE06 levels in VASP, 4 runs (99 to 102 atoms): 116 to 159 s each on 16 vCPUs (AMD EPYC).", "r²SCAN optical spectrum in VASP, 4 runs (99 to 102 atoms): 412 to 626 s each on 16 vCPUs (AMD EPYC, Intel Xeon)."]}